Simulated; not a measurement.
{"formula": "CuInGeSe4", "space_group": "I-4", "property": "point defect", "of": {"defect": "Cu vacancy"}, "method": {"name": "HSE06 supercell at one k-point, with the atoms held where r²SCAN+rVV10 left them after a search in PBEsol, and corrected for its size", "program": "VASP 6.6.1, with our DFT code for the band gap and the permittivities, and pydefect 0.10.1 for the correction", "known_error": "This sort of defect wasn't checked systematically, but donors' levels deeper than 0.1 eV were 0.3 eV from measured ones on average, and anion vacancies' 0.5 eV."}, "notes": ["Charges from +1 to −1 were calculated, in a supercell of 56 atoms whose images lie 11.5 Å apart. There, at one mean-value k-point, away from Γ, VASP relaxed six defect structures with PBEsol, and then, with r²SCAN+rVV10, the best at each charge that the defect held. A relaxation stops, often at its first step in the second functional, once it is predicted to gain under 4 meV more in the first or 8 meV in the second, and that gain is counted. One that runs out of steps may have up to 50 meV left. The size correction (after Kumagai and Oba) uses a static permittivity of 10.7 to 11.8 by axis.", "A shallow level's depth isn't the hybrid's own, since the model takes its mass and permittivity from the study in r²SCAN.", "The remaining notes are on the crystal's structure and ground state.", "r²SCAN+rVV10 puts Cu's and Ag's filled d levels too high, so such a compound's gap is typically 0.6 to 1.1 eV too narrow, and can close."], "caution": "Some of these results are doubtful; see the notes after them.", "structure": {"cell": {"a": 5.744, "c": 10.655}, "sites": [["Cu", "2a", 0, 0, 0], ["In", "2b", 0, 0, 0.5], ["Ge", "2c", 0, 0.5, 0.25], ["Se", "8g", 0.2372, 0.232, 0.137]], "relaxed_in": "r²SCAN+rVV10", "starting_structure": "a calculated one from the Materials Project"}, "values": {"host_band_gap_eV": 1.74, "stable_charges": [0, -1], "transition_levels": [{"charges": "0/-1", "above_valence_band_eV": 0.07, "below_conduction_band_eV": 1.67, "kind": "shallow acceptor"}]}, "ground_state": {"method": "r²SCAN+rVV10", "program": "our DFT code", "energy_above_hull_meV_per_atom": 0, "magnetic_order": "none"}, "notes_on_the_results": {"notes": ["VASP then ran HSE06 on two of the defect's structures and on the perfect cell, with the atoms held. Those are the states that were stable in r²SCAN or might become so, and the hybrid hasn't tested any other charge. The valence-band top is the perfect cell's highest level, moved by r²SCAN's step from its k-point to the true top, and the gap of 1.7 eV is HSE06's by our DFT code.", "As the Fermi level rises through the gap, the defect's charge goes from 0 to −1. (0/−1) is shallow: no deeper state of its hole was found, and a hydrogen-like model with a calculated band mass of 0.63 free-electron masses binds it by roughly 0.071 eV. No positive state was found to be stable in the gap.", "Counting from the valence-band top, the study from r²SCAN+rVV10's energies, in the same gap, has (0/−1) shallow, about 0.071 eV from the valence-band top by a hydrogen-like model.", "At a charge of −1, its 4 nearest Se (at first 2.40 Å away) move about 0.15 Å inwards.", "In HSE06 some of the charge is in a band at a charge of 0, so that state is left out.", "These further numbers aren't settled. A state at a charge of 0 isn't counted, since some of the charge is in a band. If it is counted, then by HSE06's own states, at 0 and −1, (0/−1) lies 0.08 eV above the valence-band top. The energy of so spread a hole depends on the cell. At its one k-point, the perfect crystal's highest filled level lies 0.11 eV below the valence-band top, and the hole gains up to 0.09 eV by exchange with itself.", "Another form of this crystal is 2 meV per atom lower, so this one may be unstable to a distortion that this supercell can't hold."]}, "run_times": {"this_property": ["Our DFT code, r²SCAN single point, 2 runs (7 atoms): 8 s (4×4×4 k-mesh) and 12 s (245 k-points) on 4 vCPUs (AMD EPYC).", "Our DFT code, r²SCAN single point with band energies, 3 runs (7 atoms): from 7 s (4×4×4 k-mesh, bands at 3 k-points) to 14 s (4×4×4 k-mesh, bands at 62 k-points) on 4 vCPUs (AMD EPYC), summing to 28 s.", "Our DFT code, HSE06 single point with band energies (7 atoms, 5×5×5 k-mesh, bands at 2 k-points): 84 s on 16 vCPUs (AMD EPYC).", "Our DFT code, r²SCAN DFPT Γ-point phonons, permittivity and Born charges with their ground state (7 atoms, 128 k-points, 9×9×9 k-mesh for the density and further k-points of its own for the field's response): 6.8 min on 4 vCPUs (Intel Xeon 6975P-C).", "pydefect, finite-size charge corrections, 6 runs: 2 to 3 s each on 4 vCPUs, summing to 16 s.", "Its runs, timed or not, include those on the perfect crystal, and the semilocal search for the defect's structures."]}}